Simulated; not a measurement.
{"material": "amorphous SiO₂/largely crystalline HfO₂ with an oxide layer of 50% Al and 50% P", "family": "dipole layers between amorphous silica and largely crystalline hafnia", "design": {"dopant": "P", "codopant": "Al", "share": 50}, "added_cations_1e14_per_cm2": {"Al": 3.63, "P": 3.63}, "method": "Learned potentials made this structure. NEP89 quenched the two films, and PET-MAD relaxed them, and then, with every mass set to 25 u, melted the middle of the stack at 5000 K, held it at 3200 K for 4.5 ps, cooled it to 1400 K in 9 ps and then to 100 K, and relaxed it. r²SCAN at 500 eV (PAW, Γ point, dipole correction) then relaxed it for up to 12 steps, towards 0.12 eV/Å. Atoms tagged 0 stayed where the potentials put them, and those tagged 2 moved as one body. The undoped stacks' and crystalline oxides' values were calculated beforehand in the DFT code, with the same PAW files. A threshold shift is the vacuum step of a blank, which is the same stack with a layer of HfO₂, less this stack's. In trials with P alone, no chain of bonds joined the silica to the hafnia in 3 of 16 cells. The shift of such a cell is that of two separate faces with the oxide between them, and not of a bonded gate stack.", "check_against_measurements": "This method missed its check: for six elements, differences between mean shifts were 0.32 V off, where 0.25 was allowed and predicting no change gives 0.44. That supports a large change's direction, and not its size. The other quantities are unchecked. Measured with Al alone, in other stacks: +40 mV for each 10¹⁴/cm² (Suarez-Segovia et al., IEEE Electron Device Letters), and +0.12 V for 0.56 nm of its oxide (Zheng et al., IEEE Transactions on Electron Devices, 2022). No measured shift was compared for P.", "limits": "There is no silicon channel, gate metal or fixed charge, and the layer was put at the interface by hand. The potentials have no explicit long-range electrostatics. PET-MAD's energies favour large dipoles more than r²SCAN's do, so it probably exaggerates differences between layers. The slab's free faces can set its gap. The melt's height is fixed by an assumed volume for each oxide, which the added thickness mostly repeats.", "note": "This is one small glass. Its step scatters from glass to glass by 0.6 to 1.2 V, depending on the layer, so only the mean of many is a prediction. A state's shares are as the DFT code divides it among the atoms, and another division would give other shares.", "zero_of_the_shifts": "The blank only adds HfO₂ to HfO₂, which should shift nothing, yet its vacuum step lies 0.26 ± 0.05 V from that of the stack with no layer, for an unknown cause. So the zero of these shifts is unsure by about that much, and those from the blank were mostly more negative than the measured ones. This layer's mean shift is negative from the blank and positive from the stack with no layer, so the calculation doesn't show which way it moves a threshold.", "threshold_shift_of_all_cells_V": {"mean": -0.025, "standard_error": 0.11, "cells": 124, "mean_from_the_stack_with_no_layer": 0.246}, "r2SCAN": {"vacuum_step_hafnia_less_silica_eV": -1.871, "slab_gap_eV": 3.978, "highest_filled_state_shares": {"Si": 0.01, "O": 0.96, "Hf": 0.02, "P": 0.0, "Al": 0.01}, "lowest_empty_state_shares": {"Si": 0.0, "O": 0.39, "Hf": 0.61, "P": 0.0, "Al": 0.0}, "threshold_shift_V": 0.03, "largest_force_left_eV_per_angstrom": 0.82, "dopants": {"Al": {"effective_coordination_number": 4.29, "oxygen_bond_angstrom": 1.801, "share_of_its_oxygens_on_Si": 0.12, "share_of_its_oxygens_on_Hf": 0.56}, "P": {"effective_coordination_number": 3.94, "oxygen_bond_angstrom": 1.536, "share_of_its_oxygens_on_Si": 0.06, "share_of_its_oxygens_on_Hf": 0.62}}, "Si_O_Si_bridges": 46, "oxygens_on_one_Si": 4, "O_O_bonds": 0}, "structure_from_the_learned_potentials": {"cell_angstrom": [10.5, 10.5, 30.0], "elements": "Si O O O O Si Si O O O Si O Si O O Si Si O Si Si O O O O O O O Si O O Si O O O O O O O Si O Si Si O O Si O Si O O O O Si O O O O Si O O O Si O O Si O O Si O O Si Si Si O O O O Hf O O Hf Hf O O O O O Hf O O O O O Hf O O O Hf O O O O O O Hf O O Hf Hf Hf O O O O O Hf O O Hf Hf Hf O O Hf O O Hf O O O O Hf Hf O O Hf O Hf O Hf Hf O Hf Hf O O O O O P O P O Al O Al P P O O O O Al Al O O O O O", "tags": "111110100100100011010101010011010011110010011010100100100001111001011011112111211211121112121122212211112122121221111112222221212122112222122222111111111111111111111111", "positions_angstrom": [[8.597, 2.565, 12.88], [6.644, 7.811, 13.64], [2.648, 8.607, 10.716], [8.634, 9.376, 12.918], [8.766, 4.127, 13.293], [1.683, 9.349, 6.218], [9.214, 6.752, 9.942], [3.358, 4.165, 8.813], [4.925, 0.256, 5.975], [8.651, 8.09, 10.652], [9.61, 0.079, 6.402], [5.833, 0.377, 8.442], [3.125, 1.827, 11.752], [0.012, 7.313, 9.094], [5.95, 8.423, 5.646], [5.747, 9.278, 8.712], [8.09, 1.576, 10.236], [2.065, 2.971, 12.14], [7.364, 8.308, 6.49], [5.995, 1.274, 12.339], [2.105, 6.207, 8.061], [0.626, 5.131, 13.03], [8.967, 1.576, 6.224], [9.576, 1.463, 13.516], [4.511, 8.769, 7.766], [5.339, 8.779, 10.182], [7.072, 8.589, 8.073], [4.584, 9.181, 6.172], [8.85, 0.146, 10.5], [0.48, 8.482, 14.717], [1.116, 0.447, 8.523], [4.556, 1.995, 12.486], [8.209, 4.13, 6.914], [3.106, 8.949, 5.494], [8.998, 6.738, 13.501], [3.164, 4.927, 13.46], [6.565, 1.333, 10.799], [5.787, 10.227, 12.827], [8.014, 2.541, 7.146], [8.266, 6.064, 8.814], [8.206, 8.083, 13.919], [0.682, 6.831, 7.689], [0.907, 7.991, 6.611], [0.325, 9.235, 11.886], [5.382, 8.768, 13.387], [1.533, 2.036, 8.508], [9.26, 9.38, 11.405], [8.243, 2.182, 8.718], [1.933, 5.184, 10.804], [2.145, 10.183, 7.529], [6.48, 2.259, 6.738], [1.721, 9.78, 11.276], [10.131, 0.107, 7.959], [10.202, 5.732, 7.033], [7.07, 2.075, 13.235], [7.892, 6.78, 6.321], [8.597, 5.654, 7.264], [3.987, 2.076, 7.548], [8.492, 9.428, 6.082], [9.433, 5.68, 11.125], [2.012, 4.594, 12.379], [3.898, 6.509, 9.962], [8.773, 2.628, 11.246], [5.31, 1.259, 7.179], [0.48, 10.253, 5.524], [3.474, 1.889, 10.16], [3.064, 2.584, 8.746], [1.152, 0.074, 10.029], [4.424, 7.92, 12.398], [2.675, 5.5, 9.381], [4.094, 7.884, 10.794], [9.568, 5.425, 12.74], [4.665, 8.998, 14.874], [5.764, 8.295, 19.535], [1.952, 9.326, 22.692], [7.219, 2.649, 20.539], [2.319, 1.401, 16.531], [7.461, 5.458, 16.59], [8.95, 9.326, 22.69], [2.076, 1.682, 20.121], [2.056, 6.716, 20.353], [3.702, 9.0, 24.504], [3.205, 5.094, 16.646], [8.739, 2.381, 18.324], [3.938, 2.763, 20.091], [1.948, 1.353, 22.49], [8.969, 6.651, 20.33], [3.708, 7.936, 20.944], [0.275, 0.293, 20.686], [5.451, 4.074, 22.69], [1.676, 5.143, 19.035], [8.952, 4.078, 22.694], [3.855, 9.311, 19.447], [5.527, 4.511, 17.927], [3.701, 1.307, 24.445], [0.2, 6.559, 24.455], [3.703, 10.439, 22.974], [8.928, 0.01, 18.616], [7.201, 6.558, 24.45], [1.952, 4.078, 22.689], [0.125, 5.477, 20.921], [7.373, 0.041, 20.692], [2.326, 2.688, 18.232], [5.538, 1.604, 20.441], [0.204, 3.748, 24.504], [8.205, 7.66, 18.582], [5.451, 7.853, 24.08], [0.2, 10.441, 22.975], [5.228, 6.568, 20.414], [7.2, 3.748, 24.506], [9.344, 5.335, 18.765], [0.2, 9.001, 24.504], [8.949, 1.354, 22.494], [3.708, 0.271, 20.894], [0.536, 9.526, 19.032], [0.215, 2.788, 20.183], [5.432, 0.275, 18.936], [8.856, 1.576, 20.375], [7.052, 9.481, 18.66], [8.95, 7.854, 24.081], [8.952, 6.605, 22.496], [3.702, 6.558, 24.452], [5.45, 2.602, 24.08], [5.449, 1.353, 22.494], [0.201, 1.308, 24.447], [3.498, 4.32, 18.544], [7.199, 8.999, 24.505], [0.215, 8.936, 17.139], [5.449, 6.601, 22.497], [8.498, 8.838, 15.289], [8.951, 2.602, 24.08], [1.95, 7.855, 24.084], [10.101, 6.683, 16.365], [2.329, 0.168, 18.8], [0.202, 5.193, 22.981], [5.452, 9.324, 22.688], [3.702, 5.191, 22.979], [7.202, 1.307, 24.451], [9.879, 10.359, 14.69], [7.202, 5.19, 22.978], [1.95, 6.605, 22.499], [1.951, 2.603, 24.076], [7.202, 10.441, 22.977], [3.701, 3.749, 24.504], [6.282, 9.606, 16.762], [3.83, 6.461, 18.781], [1.103, 0.54, 15.296], [3.67, 5.293, 20.872], [0.598, 7.842, 16.088], [4.014, 8.728, 17.289], [4.818, 9.615, 16.294], [5.443, 4.424, 15.385], [3.567, 6.867, 17.023], [2.018, 7.363, 16.316], [8.73, 6.35, 17.399], [9.353, 1.214, 17.578], [5.935, 5.239, 16.588], [10.468, 7.997, 20.266], [5.301, 6.645, 16.535], [7.122, 5.852, 20.783], [8.854, 0.927, 16.195], [3.639, 4.314, 15.059], [0.166, 4.393, 19.485], [2.094, 8.267, 19.071], [2.538, 0.349, 12.17], [2.914, 2.778, 15.386], [0.357, 1.131, 17.752], [4.165, 0.478, 16.314]]}, "structure_after_r2SCAN": {"cell_angstrom": [10.5, 10.5, 30.0], "elements": "Si O O O O Si Si O O O Si O Si O O Si Si O Si Si O O O O O O O Si O O Si O O O O O O O Si O Si Si O O Si O Si O O O O Si O O O O Si O O O Si O O Si O O Si O O Si Si Si O O O O Hf O O Hf Hf O O O O O Hf O O O O O Hf O O O Hf O O O O O O Hf O O Hf Hf Hf O O O O O Hf O O Hf Hf Hf O O Hf O O Hf O O O O Hf Hf O O Hf O Hf O Hf Hf O Hf Hf O O O O O P O P O Al O Al P P O O O O Al Al O O O O O", "tags": "111110100100100011010101010011010011110010011010100100100001111001011011112111211211121112121122212211112122121221111112222221212122112222122222111111111111111111111111", "positions_angstrom": [[8.634, 2.545, 12.805], [6.62, 7.858, 13.584], [2.628, 8.631, 10.677], [8.663, 9.324, 13.02], [8.825, 4.076, 13.286], [1.683, 9.349, 6.218], [9.216, 6.748, 9.943], [3.358, 4.165, 8.813], [4.925, 0.256, 5.975], [8.639, 8.063, 10.697], [9.61, 0.079, 6.402], [5.833, 0.377, 8.442], [3.133, 1.846, 11.755], [0.012, 7.313, 9.094], [5.95, 8.423, 5.646], [5.747, 9.278, 8.712], [8.081, 1.595, 10.215], [2.11, 3.022, 12.152], [7.364, 8.308, 6.49], [6.01, 1.323, 12.253], [2.105, 6.207, 8.061], [0.65, 5.146, 13.022], [8.967, 1.576, 6.224], [9.63, 1.41, 13.346], [4.511, 8.769, 7.766], [5.331, 8.768, 10.17], [7.072, 8.589, 8.073], [4.584, 9.181, 6.172], [8.737, 0.126, 10.569], [0.443, 8.615, 14.39], [1.116, 0.447, 8.523], [4.564, 1.996, 12.503], [8.209, 4.13, 6.914], [3.106, 8.949, 5.494], [8.962, 6.663, 13.487], [3.244, 5.171, 13.203], [6.528, 1.494, 10.717], [5.895, 10.232, 12.588], [8.014, 2.541, 7.146], [8.266, 6.064, 8.814], [8.189, 7.996, 13.943], [0.682, 6.831, 7.689], [0.907, 7.991, 6.611], [0.3, 9.242, 11.842], [5.407, 8.844, 13.235], [1.533, 2.036, 8.508], [9.219, 9.368, 11.452], [8.243, 2.182, 8.718], [1.843, 5.19, 10.733], [2.145, 10.183, 7.529], [6.48, 2.259, 6.738], [1.703, 9.798, 11.264], [10.131, 0.107, 7.959], [10.202, 5.732, 7.033], [7.115, 2.05, 13.182], [7.892, 6.78, 6.321], [8.597, 5.654, 7.264], [3.987, 2.076, 7.548], [8.492, 9.428, 6.082], [9.45, 5.654, 11.107], [2.016, 4.653, 12.297], [3.885, 6.498, 9.976], [8.814, 2.646, 11.187], [5.31, 1.259, 7.179], [0.48, 10.253, 5.524], [3.481, 1.899, 10.165], [3.064, 2.584, 8.746], [1.13, 0.108, 10.034], [4.401, 7.943, 12.356], [2.675, 5.5, 9.381], [4.067, 7.896, 10.763], [9.587, 5.388, 12.712], [4.624, 9.292, 14.627], [5.765, 8.854, 19.215], [1.911, 9.918, 22.292], [7.17, 3.269, 20.108], [2.274, 1.804, 16.263], [7.513, 5.868, 16.301], [8.91, 9.918, 22.29], [2.011, 2.216, 19.736], [2.006, 7.276, 19.967], [3.662, 9.591, 24.104], [3.244, 5.57, 16.318], [8.607, 2.815, 17.844], [3.902, 3.3, 19.703], [1.907, 1.945, 22.09], [8.913, 7.198, 19.906], [3.676, 8.464, 20.559], [0.329, 0.846, 20.279], [5.41, 4.666, 22.29], [1.642, 5.71, 18.657], [8.911, 4.669, 22.293], [3.84, 9.85, 19.091], [5.536, 5.031, 17.704], [3.66, 1.898, 24.044], [0.159, 7.151, 24.055], [3.662, 11.03, 22.574], [8.902, 0.48, 18.356], [7.161, 7.149, 24.05], [1.912, 4.669, 22.288], [0.092, 6.044, 20.524], [7.282, 0.678, 20.35], [2.198, 3.24, 17.918], [5.516, 2.158, 20.038], [0.163, 4.34, 24.103], [8.164, 8.235, 18.209], [5.41, 8.445, 23.68], [0.16, 11.032, 22.574], [5.209, 7.095, 20.017], [7.159, 4.34, 24.105], [9.277, 5.918, 18.379], [0.16, 9.593, 24.103], [8.908, 1.946, 22.093], [3.66, 0.835, 20.495], [0.505, 10.057, 18.647], [0.087, 3.366, 19.767], [5.406, 0.826, 18.535], [8.779, 2.205, 19.99], [7.007, 10.014, 18.259], [8.91, 8.446, 23.681], [8.912, 7.197, 22.096], [3.662, 7.149, 24.052], [5.41, 3.194, 23.68], [5.408, 1.944, 22.094], [0.16, 1.899, 24.046], [3.443, 4.834, 18.237], [7.159, 9.591, 24.104], [0.207, 9.372, 16.698], [5.408, 7.192, 22.096], [8.467, 8.507, 15.431], [8.91, 3.194, 23.679], [1.91, 8.446, 23.684], [10.431, 6.911, 16.282], [2.326, 0.723, 18.359], [0.161, 5.784, 22.581], [5.411, 9.916, 22.288], [3.661, 5.783, 22.579], [7.161, 1.898, 24.051], [9.962, 10.444, 14.626], [7.161, 5.781, 22.578], [1.909, 7.197, 22.099], [1.911, 3.194, 23.676], [7.162, 11.032, 22.577], [3.66, 4.34, 24.104], [6.295, 10.139, 16.349], [3.815, 6.987, 18.42], [1.162, 0.778, 15.03], [3.629, 5.834, 20.482], [0.718, 8.142, 15.818], [4.11, 9.197, 17.028], [4.812, 10.064, 15.955], [5.488, 4.777, 15.182], [3.681, 7.331, 16.673], [2.202, 7.943, 15.972], [8.726, 7.026, 16.907], [9.258, 1.608, 17.228], [5.996, 5.66, 16.333], [10.432, 8.55, 19.86], [5.388, 7.079, 16.206], [7.09, 6.385, 20.413], [8.755, 1.085, 15.915], [3.7, 4.67, 14.826], [0.11, 4.981, 19.066], [2.074, 8.837, 18.702], [2.528, 0.369, 12.151], [2.881, 3.186, 15.146], [0.269, 1.584, 17.37], [4.118, 0.898, 15.907]]}, "run_times": ["melt and quench of 2 cells with the learned potential PET-MAD, 64 runs (168 atoms): 2,604 to 7,128 s each on 4 vCPUs (AMD EPYC, Intel Xeon).", "r²SCAN relaxation, 127 runs (168 atoms): 114 to 1,436 s each on 16 vCPUs (AMD EPYC, Intel Xeon).", "HSE06 single point, 4 runs (168 atoms): 409 to 771 s each on 16 vCPUs (AMD EPYC, Intel Xeon)."]}